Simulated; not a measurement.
{"what": "the Si 2p and O 1s XPS lines at a defect", "defect": "interstitial H", "place": "2.1 Å into the Si₀.₅Ge₀.₅ from interface 1, strained Si₀.₅Ge₀.₅(001) under SiO₂", "stack": "SiO₂ on strained Si₀.₅Ge₀.₅(001)", "series": ["XPS lines: interstitial H in a stack of SiO₂ on strained Si₀.₅Ge₀.₅(001), by its depth at interface 1, strained Si₀.₅Ge₀.₅(001) under SiO₂"], "model": "The clean cell has 208 atoms and is 10.9 × 10.9 Å in the plane. It repeats 18 Å of Si₀.₅Ge₀.₅ and 12 Å of amorphous SiO₂, with no vacuum. In the plane the Si₀.₅Ge₀.₅ has r²SCAN's lattice constant of Si (a = 5.444 Å). The alloy is ordered, but its atoms that bond to the film's anions are all Si, and so are those that bear H. Its band edges are those of a 16-atom cell, which in r²SCAN lay within 0.06 eV (about 10% of the gap) of the mean of six random 64-atom ones. The film is one small, fully bonded network of about 2.2 g/cm³, which stands in for the glass. The channel's atoms with one, two and three bonds to O number 2, 5 and 2 at interface 1, and 2, 5 and 0 at interface 2. The cell has the bonds of a model of SiO₂ on Si(001). That is one of 48 networks that were annealed by switching bonds under a model of springs, with six H atoms on chosen sorts of site. The learned potential PET-MAD relaxed the lowest, and r²SCAN chose among eight for a low energy, a clean gap, a small field in the channel and a usual density. The cell was aged until 47 anneals and pushes with PET-MAD proposed nothing that r²SCAN put 0.01 eV lower. r²SCAN then relaxed its atoms and its period. A real interface has many local structures, and this is only one. The disorder of so small a cell leaves a built-in field of about 0.5 V/nm in the film, in HSE06, which shifts its levels with depth.", "method": "XPS binding energies by ΔSCF in VASP 6.6.1, with plane waves to 420 eV and PAW potentials, in the screened hybrid HSE06, the meta-GGA r²SCAN and the GGA PBEsol, each self-consistent. A binding energy is the total energy with one core electron taken from one atom, less the ground state's, with the atoms held. The valence electrons relax about the hole. The hole is spherical and has no spin, and the other core electrons are frozen, so there are no multiplets, spin–orbit splittings, satellites or widths. The structures were relaxed beforehand in our DFT code's HSE06. The runs have the one k-point (¼, ¼, ¼). The electron leaves the cell, and the hole's periodic images are removed by this study's own solution of Komsa and Pasquarello's model, with the layers' calculated optical permittivities. That leaves a lone hole at its nearest interface, with the thick layer on each side going on for ever, and with any layer of under 8.5 Å between them as it is. No layer has free carriers. The defect has the lowest form that a search found near its site, from starts that were built by rule or proposed by learned potentials. It's named as it was built, and its bonds show what it became. Only a few of the added and near atoms have a hole. Most near ones were picked for a bond to an added atom or for the largest change of their potential in our DFT code, so they aren't typical. Each charge has the spin that a search for lower electronic states found in our DFT code, and keeps it with the hole. Of the charges that stayed at the defect, those given are up to three that HSE06 has lowest as the Fermi level crosses the gap of Si₀.₅Ge₀.₅, with the one at its top, and the neutral one of a bare O vacancy. None under −4 was tried, and those over +4 only for some impurities and added protons. The defect's own images are removed by that model too, with static permittivities, and its cell is lined up with the clean stack at the far atoms. The PAW files are Ge_d_GW, H, O and Si_GW. VASP's warning from BRMIX comes once, as a charged cell's run starts from neutral atoms' densities, and is harmless there. Where mixing didn't settle, a run went on by direct minimisation, and any error from FEXCP is that first try's.", "known_errors": "Against measurements, this study's HSE06 values (r²SCAN's at metals) were off on average by 0.32 eV (28.4%) in 55 shifts of atoms at interfaces or defects (with the right sign in 50 of the 51 of 0.3 eV or more), 0.33 eV (12.1%) in 16 shifts between layers (with the right sign in 16 of the 16 of 0.3 eV or more) and 0.42 eV (42% of a typical shift of 1 eV) in 38 lines counted from another element's or from a metal's Fermi level. Our marks are 25% with nine right signs in ten for each of the first two groups, and 0.5 eV for the third. By those, the first misses. Without GeO₂'s values, whose miss led us to change Ge's PAW file, the first group was 0.29 eV (26.6%) off, and the first misses. 49 more measured values have no calculated one. A measured peak's assignment to a bonding is itself often inferred, and some were measured on another shell, as Ga's and Ge's 3d. Of the shifts in the first two groups, Si's 36 were 0.20 eV (10.8%) off; O's 12 were 0.50 eV (32.1%) off. As a test of the frozen core, HSE06's shifts between gas molecules were set against all-electron ΔSCF in PySCF: Si 2p was, on average over 5 shifts, 0.26 eV (12%) too large; O 1s was, on average over 15 shifts, 0.02 eV (1%) off. In r²SCAN, a cell of twice the area moved six shifts in three clean stacks by up to 0.04 eV (4% of a shift of 1 eV), and a 4 × 4 mesh of k-points by up to 0.01. A shift between two layers includes this model's interface dipole. Its error can only be judged from the band offsets, which have the functional's own error too. In our DFT code's HSE06 its barrier for electrons from Si₀.₅Ge₀.₅ into amorphous SiO₂, as a mean over its interfaces, is 0.70 eV (23%) under one laboratory's measurement. Over this study's defects the size checks average 0.02, 0.03 and 0.07 eV at charges 0, ±1 and ±2 (about 9, 3 and 6% of the initial-state changes), though far-reaching forms have none. At ±3 and ±4, where few have one, the correction for the defect's images averages 0.4 eV (25%). No higher charge has one, so those are the least sure. ", "notes": ["With the defect in charge +1, 5 bonds beyond the defect's own atoms have formed or broken, so the changes include a rearrangement of the stack.", "No value is given where a run didn't converge or gave no result. That is so in HSE06 for Si104 in charge +1 and Si89 in charge +1.", "No value is given where the hole pulls an empty level under the filled ones, and draws electrons into it, which sudden photoemission need not do. That is so in r²SCAN and PBEsol for Si104 in charge +1 and Si89 in charge +1.", "A hole and its periodic images can pull an empty level under the filled ones, and the lowest state then has electrons in that level, which sudden photoemission need not put there. Where that happened or was likely, or the run didn't settle, the value is instead that of the state which direct minimisation reaches from the ground state's orbitals, with no empty bands, of which VASP warns. That is so in PBEsol for O107 in charge +1."], "conventions": "A shift is positive where the binding energy is higher, and counts from a layer's mean line in the clean stack: Si 2p from that of the Si₀.₅Ge₀.₅ and O 1s from that of the amorphous SiO₂. A mean line is that of the layer's regular inner atoms, with their mean initial state and the mean screening of up to three of them. A shift's initial-state part is that of the core's Kohn–Sham level in the ground state, and its final-state part is the rest, which comes from how the hole is screened. Each binding energy is calculated as a difference from the same line in a gas, and put on an absolute scale by the measured Si 2p at 107.3 eV in SiH₄ (as given in Ozaki, arXiv:1607.05544, 2016) and O 1s at 539.9 eV in H₂O (as given in Huang, J. Chem. Theory Comput., 20, 7990, 2024). A shift uses no measured value. The valence edge of Si₀.₅Ge₀.₅ is its bulk's, at the layer's middle in the clean stack, in each functional's own bands, and a crystal's includes spin–orbit coupling. Its distance from this cell's last filled level is our DFT code's, with r²SCAN's for PBEsol. A measurement from the Fermi level is higher by that level's height over the edge. An IAO charge is an atom's charge in our DFT code's intrinsic atomic orbitals, in HSE06, without the hole. Atoms keep their numbers in the clean stack. A depth counts from the plane that divides two layers, which an interface's own atoms can lie on either side of. Both interfaces are strained Si₀.₅Ge₀.₅(001) under SiO₂. Added atoms follow the last. A change is an atom's binding energy with the defect, less its own in the clean stack. Places in Å count from the defect's centre, with z across the layers. A size check is what a cell of twice the area, relaxed again, would add to a line's initial-state part, going by the potential at that atom in our DFT code's HSE06. The values don't include it.", "mean_lines_of_the_clean_stack": [{"line": "Si 2p", "layer": "Si₀.₅Ge₀.₅", "inner_atoms": 36, "of_which_a_hole_counts_in_the_mean": 1, "shift_eV": "the zero", "Si 2p binding energy from the valence edge of Si₀.₅Ge₀.₅, eV": {"HSE06": 99.67, "r²SCAN": 99.78, "PBEsol": 100.07}, "standard_deviation_of_their_initial_state_shifts_in_PBEsol_eV": 0.07, "slope_of_the_layer's_initial_state_shifts_along_z_in_PBEsol_eV_per_nm": -0.03, "part of the line that is screening by the other layers, in the continuum model, eV": 0.02}, {"line": "Si 2p", "layer": "amorphous SiO₂", "inner_atoms": 17, "of_which_a_hole_counts_in_the_mean": 3, "shift_eV": {"HSE06": 4.2, "r²SCAN": 4.3, "PBEsol": 3.9}, "Si 2p binding energy from the valence edge of Si₀.₅Ge₀.₅, eV": {"HSE06": 103.86, "r²SCAN": 104.08, "PBEsol": 103.98}, "standard_deviation_of_their_initial_state_shifts_in_PBEsol_eV": 0.23, "slope_of_the_layer's_initial_state_shifts_along_z_in_PBEsol_eV_per_nm": 0.69, "part of the line that is screening by the other layers, in the continuum model, eV": -0.24}, {"line": "O 1s", "layer": "amorphous SiO₂", "inner_atoms": 28, "of_which_a_hole_counts_in_the_mean": 3, "shift_eV": "the zero", "O 1s binding energy from the valence edge of Si₀.₅Ge₀.₅, eV": {"HSE06": 532.85, "r²SCAN": 533.13, "PBEsol": 533.27}, "standard_deviation_of_their_initial_state_shifts_in_PBEsol_eV": 0.15, "slope_of_the_layer's_initial_state_shifts_along_z_in_PBEsol_eV_per_nm": 0.69, "part of the line that is screening by the other layers, in the continuum model, eV": -0.24}], "the_same_atoms_in_the_clean_stack": [{"atom": "Si104", "place": "0.9 Å into the Si₀.₅Ge₀.₅ from interface 1", "bonds_angstrom": {"O196": 1.64, "O144": 1.651, "Si96": 2.306, "Si89": 2.331}, "iao_charge": 1.02, "Si 2p shift, eV": {"HSE06": 1.65, "r²SCAN": 1.67, "PBEsol": 1.45}, "parts_of_PBEsol's_shift_eV": {"initial_state": 0.73, "final_state": 0.72}}, {"atom": "Si89", "place": "2.4 Å into the Si₀.₅Ge₀.₅ from interface 1", "bonds_angstrom": {"O107": 1.636, "Si83": 2.307, "Si104": 2.331, "Ge86": 2.37}, "iao_charge": 0.49, "Si 2p shift, eV": {"HSE06": 0.5, "r²SCAN": 0.51, "PBEsol": 0.42}, "parts_of_PBEsol's_shift_eV": {"initial_state": 0.04, "final_state": 0.38}}, {"atom": "O107", "place": "1.7 Å into the Si₀.₅Ge₀.₅ from interface 1", "bonds_angstrom": {"Si97": 1.619, "Si89": 1.636}, "bond_angles_degrees": [131], "iao_charge": -0.91, "O 1s shift, eV": {"HSE06": -1.61, "r²SCAN": -1.62, "PBEsol": -1.58}, "parts_of_PBEsol's_shift_eV": {"initial_state": -0.21, "final_state": -1.37}}], "with_the_defect": [{"charge": "+1", "net_spin_moment_mu_B": 0, "Fermi levels at which our DFT code's HSE06 has it lowest of the charges that stayed at the defect, in eV over the valence edge of Si₀.₅Ge₀.₅ where that layer comes nearest, in a gap of 0.74 eV": [0.0, 0.28], "place": "1.8 Å into the Si₀.₅Ge₀.₅ from interface 1", "new_bonds_angstrom": {"Si89–H209": 1.71, "Ge95–Si96": 2.41, "Ge103–Si104": 2.35, "Si104–H209": 1.69}, "broken_bonds_angstrom": {"Si89–Si104": 3.16, "Ge95–Ge103": 3.65, "Si96–Si104": 3.39}, "atoms_with_a_hole": [{"atom": "Si104", "which": "bonded to the added H", "place": "0.2 Å into the Si₀.₅Ge₀.₅ from interface 1", "bonds_angstrom": {"O196": 1.61, "O144": 1.614, "H209": 1.694, "Ge103": 2.349}, "iao_charge": 1.28, "size_check_eV": -0.01}, {"atom": "Si89", "which": "bonded to the added H", "place": "2.6 Å into the Si₀.₅Ge₀.₅ from interface 1", "bonds_angstrom": {"O107": 1.6, "H209": 1.713, "Si83": 2.303, "Ge86": 2.341}, "iao_charge": 0.8, "size_check_eV": 0.01}, {"atom": "O107", "which": "2.6 Å from the defect's centre", "place": "1.3 Å into the Si₀.₅Ge₀.₅ from interface 1", "bonds_angstrom": {"Si89": 1.6, "Si97": 1.632}, "bond_angles_degrees": [143], "iao_charge": -0.89, "O 1s shift, eV": {"HSE06": -0.77, "r²SCAN": -0.81, "PBEsol": -0.87}, "parts_of_PBEsol's_shift_eV": {"initial_state": 0.44, "final_state": -1.31}, "change_eV": {"HSE06": 0.84, "r²SCAN": 0.81, "PBEsol": 0.71}, "parts_of_PBEsol's_change_eV": {"initial_state": 0.65, "final_state": 0.06}, "size_check_eV": 0.01}], "near_atoms_angstrom": {"H209": [0.0, 0.0, 0.0], "Si104": [-0.73, -0.03, 1.53], "Si89": [1.11, 1.03, -0.81], "O144": [-1.22, 1.5, 1.57], "O196": [0.56, -0.48, 2.38], "O107": [1.83, 1.75, 0.42], "Si96": [-2.19, -2.19, -0.64], "Ge86": [-0.21, 2.49, -2.08], "Si83": [2.61, -0.26, -2.0], "Ge103": [-2.3, -1.77, 1.7], "Si87": [-2.89, -0.22, -1.81], "Ge88": [-0.18, -3.0, -1.75], "Si101": [-2.38, 2.55, 0.97], "Si131": [1.18, -1.84, 3.09], "Ge75": [1.13, -1.59, -3.28], "Si78": [-1.56, 1.03, -3.33], "Si97": [1.91, 3.17, 1.22]}, "PBEsol's initial-state changes of the near atoms' lines, with no hole, eV": {"Si104 2p": 1.29, "Si89 2p": 1.23, "O144 1s": 0.85, "O196 1s": 0.74, "O107 1s": 0.65, "Si96 2p": 0.78, "Ge86 2p": 0.44, "Si83 2p": 0.44, "Ge103 2p": 0.35, "Si87 2p": 0.42, "Ge88 2p": 0.28, "Si101 2p": 0.57, "Si131 2p": 0.52, "Ge75 2p": 0.33, "Si78 2p": 0.39, "Si97 2p": 0.44}}, {"charge": "−1", "net_spin_moment_mu_B": 0, "Fermi levels at which our DFT code's HSE06 has it lowest of the charges that stayed at the defect, in eV over the valence edge of Si₀.₅Ge₀.₅ where that layer comes nearest, in a gap of 0.74 eV": [0.28, 0.74], "place": "3.3 Å into the Si₀.₅Ge₀.₅ from interface 1", "new_bonds_angstrom": {"Si89–H209": 1.67}, "atoms_with_a_hole": [{"atom": "Si104", "which": "2.5 Å from the defect's centre", "place": "0.8 Å into the Si₀.₅Ge₀.₅ from interface 1", "bonds_angstrom": {"O196": 1.654, "O144": 1.659, "Si96": 2.301, "Si89": 2.318}, "iao_charge": 1.0, "Si 2p shift, eV": {"HSE06": 0.93, "r²SCAN": 0.98, "PBEsol": 0.86}, "parts_of_PBEsol's_shift_eV": {"initial_state": 0.16, "final_state": 0.7}, "change_eV": {"HSE06": -0.72, "r²SCAN": -0.69, "PBEsol": -0.59}, "parts_of_PBEsol's_change_eV": {"initial_state": -0.57, "final_state": -0.02}, "size_check_eV": -0.03}, {"atom": "Si89", "which": "bonded to the added H", "place": "2.5 Å into the Si₀.₅Ge₀.₅ from interface 1", "bonds_angstrom": {"H209": 1.666, "O107": 1.701, "Si83": 2.305, "Si104": 2.318, "Ge86": 2.361}, "iao_charge": 0.41, "Si 2p shift, eV": {"HSE06": -0.5, "r²SCAN": -0.47, "PBEsol": -0.46}, "parts_of_PBEsol's_shift_eV": {"initial_state": -0.74, "final_state": 0.28}, "change_eV": {"HSE06": -1.0, "r²SCAN": -0.98, "PBEsol": -0.88}, "parts_of_PBEsol's_change_eV": {"initial_state": -0.78, "final_state": -0.1}, "size_check_eV": -0.02}, {"atom": "O107", "which": "3.4 Å from the defect's centre", "place": "1.7 Å into the Si₀.₅Ge₀.₅ from interface 1", "bonds_angstrom": {"Si97": 1.601, "Si89": 1.701}, "bond_angles_degrees": [132], "iao_charge": -0.95, "O 1s shift, eV": {"HSE06": -2.73, "r²SCAN": -2.7, "PBEsol": -2.54}, "parts_of_PBEsol's_shift_eV": {"initial_state": -1.06, "final_state": -1.48}, "change_eV": {"HSE06": -1.12, "r²SCAN": -1.07, "PBEsol": -0.96}, "parts_of_PBEsol's_change_eV": {"initial_state": -0.85, "final_state": -0.11}, "size_check_eV": -0.04}], "near_atoms_angstrom": {"H209": [0.0, 0.0, 0.0], "Si89": [1.04, 1.01, 0.83], "Si96": [-1.45, -1.31, 1.16], "Si104": [-0.34, 0.19, 2.5], "Ge75": [1.25, -1.47, -1.7], "Si78": [-1.5, 1.23, -1.73], "Ge86": [-0.15, 2.62, -0.43], "Si83": [2.64, -0.12, -0.38], "Ge88": [-0.1, -2.8, -0.17], "Si87": [-2.82, -0.04, -0.26], "Si72": [-0.13, -0.11, -3.08], "O107": [2.12, 2.08, 1.58], "O144": [-1.39, 1.36, 3.03], "O196": [0.18, -0.61, 3.86], "Si101": [-2.45, 2.47, 2.47], "Si92": [3.95, -1.42, 1.01], "Si94": [-1.4, 3.99, 1.02]}, "PBEsol's initial-state changes of the near atoms' lines, with no hole, eV": {"Si89 2p": -0.78, "Si96 2p": -0.38, "Si104 2p": -0.57, "Ge75 2p": -0.38, "Si78 2p": -0.35, "Ge86 2p": -0.47, "Si83 2p": -0.53, "Ge88 2p": -0.31, "Si87 2p": -0.29, "Si72 2p": -0.25, "O107 1s": -0.85, "O144 1s": -0.42, "O196 1s": -0.39, "Si101 2p": -0.31, "Si92 2p": -0.29, "Si94 2p": -0.3}}], "agreement_of_the_functionals_on_the_changes": {"margin": 0.1, "all methods": {"on_each_atom's_sign": {"agree": 4, "disagree": 0}, "on_each_pair's_order": {"agree": 5, "disagree": 0, "too_close_to_tell": 1}}, "r²SCAN against HSE06": {"on_each_atom's_sign": {"agree": 4, "disagree": 0}, "on_each_pair's_order": {"agree": 5, "disagree": 0, "too_close_to_tell": 1}, "mean_difference": 0.0175, "mean_absolute_difference_as_percent_of_the_mean_size": 3.5, "mean_absolute_difference_in_changes_between_atoms_as_percent_of_their_mean_size": 4.1}, "PBEsol against HSE06": {"on_each_atom's_sign": {"agree": 4, "disagree": 0}, "on_each_pair's_order": {"agree": 5, "disagree": 0, "too_close_to_tell": 1}, "mean_difference": 0.07, "mean_absolute_difference_as_percent_of_the_mean_size": 14.7, "mean_absolute_difference_in_changes_between_atoms_as_percent_of_their_mean_size": 14.3}}, "median minutes for one hole on 32 CPUs, with each functional starting from the last one's orbitals": {"PBEsol": 3.2, "r²SCAN": 5.0, "HSE06": 21.3}, "run_times": ["single points of the ground state in VASP, in PBEsol, then r²SCAN, then HSE06, 3 runs (208 to 209 atoms): 1,834 to 2,778 s each on 32 vCPUs (AMD EPYC, Intel Xeon).", "single points with a core hole in VASP, in PBEsol, then r²SCAN, then HSE06, 16 runs (208 to 209 atoms): 1,586 to 6,059 s each on 32 vCPUs (AMD EPYC, Intel Xeon).", "single points with a core hole and no empty bands in VASP, from PBEsol's ground state, in PBEsol (209 atoms): 419 s on 32 vCPUs (AMD EPYC)."]}